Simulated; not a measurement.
{"formula": "RbNa2PuF6", "space_group": "R3", "property": "band gap", "method": {"name": "HSE06, without phonons or spin–orbit coupling", "program": "dft", "known_error": "We have no test on such magnets, and in our tests on four magnetic dioxides of actinides HSE06 missed the measured gap by 0.3 eV on average."}, "notes": ["The least direct gap is taken within one spin.", "Spin–orbit coupling, which is left out, splits a partly filled f shell, and may change this gap markedly.", "Coordinates of k are in the reciprocal axes of the conventional cell.", "The remaining notes are on the crystal's structure and ground state.", "A partly filled 5f shell has several states in r²SCAN, and a calculation can end in one that is up to 0.1 eV per atom above the lowest, with another gap and another ranking of the magnetic orders.", "r²SCAN puts the filled 5f levels of plutonium too high and the empty ones too low, so the real gap may be much wider than r²SCAN's, as it was by 1.5 to 2 eV in our tests of three dioxides.", "r²SCAN can choose the wrong magnetic order, or give one to a crystal that really has none."], "caution": "The crystal's structure or ground state is in some doubt; see the notes after the results.", "structure": {"cell": {"a": 6.075, "c": 15.585}, "sites": [["Rb", "3a", 0, 0, 0], ["Na", "3a", 0, 0, 0.2263], ["Na", "3a", 0, 0, 0.7368], ["Pu", "3a", 0, 0, 0.5241], ["F", "9b", 0.0254, 0.3381, 0.8069], ["F", "9b", 0.1204, 0.7542, 0.2946]], "relaxed_in": "r²SCAN", "starting_structure": "a calculated one from the Alexandria database"}, "values": {"band_gap_eV": 3.76, "gap_type": "indirect, but nearly direct", "valence_top_at": "zone-boundary point k = (0.5, 0, 0.5)", "conduction_bottom_at": "Γ", "least_direct_gap_eV": 3.77, "least_direct_gap_at": "Γ", "band_gap_with_spin_orbit_eV": null}, "ground_state": {"method": "r²SCAN", "program": "dft", "energy_above_hull_meV_per_atom": 67, "band_gap_eV": 1.25, "band_gap_with_spin_orbit_eV": 1.07, "magnetic_order": "ferromagnetic", "kind_of_order_is_decided_in_this_method": false}, "notes_on_the_results": {"notes": ["Both edges belong to the majority spin.", "HSE06 with spin–orbit coupling isn't set up here for magnets. The change that the coupling makes in r²SCAN would leave a gap of 3.58 eV, but what it does to this partly filled shell there needn't hold in HSE06.", "The remaining notes are on the crystal's structure and ground state.", "The ground state's moments on plutonium are the spins alone, without the orbital moments that spin–orbit coupling brings. The real moments on plutonium, and their order, may be quite different, or they may vanish.", "The magnetic order is undecided, since the lowest states are too close to rank with confidence.", "A distortion to a lower symmetry strains the crystal by up to 0.6% and shifts atoms by up to 0.06 Å, which is averaged out in the structure that is given."]}, "run_times": {"this_property": ["HSE06 single point with band energies, 2 runs (10 atoms, 60 k-points, bands at 8 k-points, spin-polarised): 5.1 to 10 min each on 16 vCPUs (Intel Xeon).", "PBEsol+U single point, 2 runs (10 atoms, 3×3×3 k-mesh, spin-polarised): 22 to 56 s each on 4 vCPUs (Intel Xeon).", "PBEsol+U single point (10 atoms, 3×3×3 k-mesh, spin-polarised): 40 s on 16 vCPUs (Intel Xeon).", "PBEsol+U search for the lowest filling of the orbitals (10 atoms, 3×3×3 k-mesh, spin-polarised, light settings): 1.9 min on 4 vCPUs (Intel Xeon).", "Together these used 4.5 vCPU-hours."]}}